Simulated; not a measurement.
{"formula": "C9H13Cl3N2O", "space_group": "P-1", "property": "Bader charges", "method": {"name": "r²SCAN+rVV10, with Bader's analysis of the density", "program": "our DFT code", "known_error": "In our tests on over 100 crystals, our DFT code's and VASP's mean charges of an element differed by 0.01 e in the median, and by about 0.3 e at most, in perchlorates, where our DFT code's match a calculation with all the electrons."}, "notes": ["Sites are numbered by element in the order of the structure's list, and are given only where an element's atoms differ by 0.05 e or more.", "A Bader charge is not an oxidation state: in a salt it's usually smaller, and in an alloy it also counts how the atoms share the space.", "Our own script averages the atoms' charges, and gives any maximum of the density on a bond between two like atoms of a non-metal or metalloid to those atoms.", "The remaining notes are on the crystal's structure and ground state.", "In a crystal of molecules, the gap in r²SCAN+rVV10 was typically 35 to 45% narrower than by G₀W₀ in our tests."], "values": {"mean_charges_e": {"C": 0.33, "H": 0.11, "O": -1.27, "N": -1.23, "Cl": -0.25}, "charges_of_unlike_sites_e": {"C1": 0.77, "C2": 0.06, "C3": 1.41, "C4": 0.11, "C5": 0.05, "C6": -0.02, "C7": 0.32, "C8": -0.02, "C9": 0.31, "H1": 0.02, "H2": 0.03, "H3": 0.04, "H4": 0.03, "H5": 0.11, "H6": 0.03, "H7": 0.03, "H8": 0.51, "H9": 0.06, "H10": 0.05, "H11": 0.03, "H12": 0.02, "H13": 0.52, "N1": -1.3, "N2": -1.16}, "mean_basin_volumes_Å3": {"C": 8.8, "H": 6.2, "O": 16.4, "N": 13.3, "Cl": 30.1}}, "structure": {"cell": {"a": 7.462, "b": 8.761, "c": 10.872, "alpha": 106.9, "beta": 105.29, "gamma": 104.75}, "sites": [["C", "2i", 0.0016, 0.2425, 0.0277], ["C", "2i", 0.029, 0.8663, 0.7683], ["C", "2i", 0.1426, 0.2716, 0.2547], ["C", "2i", 0.1691, 0.8928, 1.0009], ["C", "2i", 0.182, 0.9485, 0.8945], ["C", "2i", 0.23, 0.5412, 0.69], ["C", "2i", 0.3327, 0.4222, 0.7239], ["C", "2i", 0.3428, 0.7776, 0.4342], ["C", "2i", 0.4588, 0.7412, 0.3411], ["H", "2i", 0.1238, 0.4822, 0.5837], ["H", "2i", 0.1495, 0.5705, 0.7588], ["H", "2i", 0.2261, 0.302, 0.7111], ["H", "2i", 0.2266, 0.6605, 0.4173], ["H", "2i", 0.3111, 0.0544, 0.9119], ["H", "2i", 0.2721, 0.8662, 0.4119], ["H", "2i", 0.3376, 0.6612, 0.7035], ["H", "2i", 0.3503, 0.3329, 0.5288], ["H", "2i", 0.361, 0.6826, 0.2327], ["H", "2i", 0.4406, 0.4805, 0.8297], ["H", "2i", 0.425, 0.1425, 0.6434], ["H", "2i", 0.4401, 0.8343, 0.5429], ["H", "2i", 0.4475, 0.5077, 0.3568], ["O", "2i", 0.2879, 0.3493, 0.3695], ["N", "2i", 0.1489, 0.3206, 0.1478], ["N", "2i", 0.4434, 0.3796, 0.632], ["Cl", "2i", 0.0313, 0.315, 0.8983], ["Cl", "2i", 0.04, 0.9261, 0.6308], ["Cl", "2i", 0.3591, 0.9945, 0.1611]], "relaxed_in": "r²SCAN+rVV10", "starting_structure": "a measured one from the Crystallography Open Database"}, "ground_state": {"method": "r²SCAN+rVV10", "program": "our DFT code", "energy_above_hull_meV_per_atom": 263, "magnetic_order": "none"}, "notes_on_the_results": {"notes": ["The basins leave out 4% of the cell, where the density is under 0.001 electrons per bohr³.", "The remaining notes are on the crystal's structure and ground state.", "Its volume ends 6% smaller than in the measured structure from which it began. The calculation leaves out thermal and zero-point expansion."]}, "run_times": {"this_property": ["Our DFT code, r²SCAN+rVV10 single point with Bader charges (56 atoms, 80 k-points): 16 s on 16 vCPUs (AMD EPYC)."]}}